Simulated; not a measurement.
{"formula": "C15H12F2O2", "space_group": "P-1", "property": "band gap", "method": {"name": "HSE06, without phonons or spin–orbit coupling, but for the values that name the coupling", "program": "dft", "known_error": "In our tests on crystals of molecules or rare-gas atoms, HSE06's gap was 2 to 4.6 eV narrower than our G₀W₀'s and 3.8 narrower than one measured band gap, though 0.3 above one edge of absorption."}, "notes": ["Coordinates of k are in the reciprocal axes of the conventional cell."], "structure": {"cell": {"a": 6.957, "b": 7.848, "c": 11.329, "alpha": 89.79, "beta": 105.09, "gamma": 97.78}, "sites": [["C", "2i", 0.0973, 0.1284, 0.3072], ["C", "2i", 0.0868, 0.7473, 0.5297], ["C", "2i", 0.1095, 0.2199, 0.5142], ["C", "2i", 0.0988, 0.8345, 0.7333], ["C", "2i", 0.1547, 0.3358, 0.8578], ["C", "2i", 0.1965, 0.1578, 0.4296], ["C", "2i", 0.1934, 0.7729, 0.651], ["C", "2i", 0.2027, 0.8528, 0.8669], ["C", "2i", 0.2331, 0.3305, 0.9939], ["C", "2i", 0.2844, 0.6606, 0.0308], ["C", "2i", 0.2927, 0.4909, 0.0723], ["C", "2i", 0.3409, 0.8001, 0.1152], ["C", "2i", 0.3588, 0.4694, 0.1985], ["C", "2i", 0.405, 0.7726, 0.2394], ["C", "2i", 0.4147, 0.6064, 0.2821], ["H", "2i", 0.0243, 0.4044, 0.8324], ["H", "2i", 0.1153, 0.2045, 0.8201], ["H", "2i", 0.1152, 0.9165, 0.9161], ["H", "2i", 0.1726, 0.0823, 0.2437], ["H", "2i", 0.1893, 0.2412, 0.6097], ["H", "2i", 0.2685, 0.407, 0.819], ["H", "2i", 0.3457, 0.7431, 0.6805], ["H", "2i", 0.3535, 0.9259, 0.8844], ["H", "2i", 0.3305, 0.9297, 0.084], ["H", "2i", 0.362, 0.3386, 0.2283], ["H", "2i", 0.4466, 0.8817, 0.3039], ["H", "2i", 0.4625, 0.5849, 0.3791], ["O", "2i", 0.2196, 0.681, 0.9095], ["O", "2i", 0.2486, 0.1912, 0.0429], ["F", "2i", 0.176, 0.6873, 0.4496], ["F", "2i", 0.3885, 0.127, 0.4677]], "relaxed_in": "r²SCAN+rVV10", "starting_structure": "a measured one from the Crystallography Open Database"}, "values": {"band_gap_eV": 4.06, "gap_type": "direct", "valence_top_at": "zone-boundary point k = (0.5, 0, 0)", "conduction_bottom_at": "zone-boundary point k = (0.5, 0, 0)", "least_direct_gap_eV": 4.06, "band_gap_with_spin_orbit_eV": 4.06}, "ground_state": {"method": "r²SCAN+rVV10", "program": "dft", "energy_above_hull_meV_per_atom": 246, "band_gap_eV": 3.23, "magnetic_order": "none"}, "notes_on_the_results": {"notes": ["The conduction bands are as low at a point near k = (−0.4, 0.06, 0.32), to within 0.01 eV.", "Spin–orbit coupling doesn't change the gap in r²SCAN on this structure, and so is taken not to change HSE06's.", "The remaining notes are on the crystal's structure and ground state.", "Its volume ends 8% smaller than in the measured structure from which it began. The calculation leaves out thermal and zero-point expansion."]}, "run_times": {"this_property": ["HSE06 single point with band energies (62 atoms, 12 k-points, bands at 7 k-points): 50 s on 16 vCPUs (Intel Xeon).", "r²SCAN single point, 2 runs (62 atoms): 5 s (18 k-points) and 12 s (72 k-points) on 16 vCPUs (AMD EPYC).", "r²SCAN single point with band energies, 2 runs (62 atoms, 18 k-points): 12 s (bands at 54 k-points) and 13 s (bands at 27 k-points) on 16 vCPUs.", "r²SCAN+SOC single point with band energies (62 atoms, 18 k-points, with a search for the band edges over many further k-points): 24 s on 16 vCPUs (AMD EPYC).", "Together these used 31 vCPU-minutes.", "Of these, the runs added for a study of the band edges with spin–orbit coupling (methods run: r²SCAN, r²SCAN+SOC) used 18 vCPU-minutes.", "A calculation may also rest on runs that weren't added for it."]}}